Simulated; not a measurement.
{"formula": "Na2Ti6O13", "space_group": "C2/m", "property": "band gap", "method": {"name": "HSE06, without phonons or spin–orbit coupling, but for the values that name the coupling", "program": "dft"}, "notes": ["HSE06's band edges were sought on its k-mesh, at points where the ground state's bands lie at or near their edges, and where its own levels pointed to a narrower gap. So a place that symmetry doesn't fix is usually taken from those bands, and is only rough.", "Coordinates of k are in the reciprocal axes of the conventional cell."], "values": {"band_gap_eV": 4.65, "gap_type": "direct", "valence_top_at": "near k = (1, 0.33, 0)", "conduction_bottom_at": "near k = (1, 0.33, 0)", "least_direct_gap_eV": 4.65, "band_gap_with_spin_orbit_eV": 4.65}, "measured": ["Measured: band gap 3.5 eV (powder)."], "structure": {"cell": {"a": 15.103, "b": 3.727, "c": 9.204, "beta": 98.97}, "sites": [["Na", "4i", 0.4618, 0, 0.2667], ["Ti", "4i", 0.1148, 0, 0.0956], ["Ti", "4i", 0.1655, 0, 0.4356], ["Ti", "4i", 0.227, 0, 0.7696], ["O", "2a", 0, 0, 0], ["O", "4i", 0.0699, 0, 0.2917], ["O", "4i", 0.1262, 0, 0.6141], ["O", "4i", 0.1625, 0, 0.9127], ["O", "4i", 0.2407, 0, 0.2464], ["O", "4i", 0.2974, 0, 0.571], ["O", "4i", 0.3557, 0, 0.8819]], "relaxed_in": "r²SCAN", "starting_structure": "a measured one from the Crystallography Open Database"}, "ground_state": {"method": "r²SCAN", "program": "dft", "energy_above_hull_meV_per_atom": 0, "band_gap_eV": 3.46, "magnetic_order": "none"}, "notes_on_the_results": {"notes": ["The valence bands are as high at a point near k = (0.38, 0.42, −0.2), to within 0.01 eV.", "Spin–orbit coupling doesn't change the gap in r²SCAN on this structure, and so is taken not to change HSE06's."], "on_the_method": {"known_error": "In our tests on 35 oxides of early transition metals to which it gave over 4 eV, HSE06's gap was always wider than the measured one, mostly an edge of absorption, by 1.0 eV on average."}}, "run_times": {"this_property": ["HSE06 single point with band energies (21 atoms, 25 k-points, bands at 11 k-points): 39 s on 16 vCPUs (AMD EPYC).", "r²SCAN+SOC single point with band energies (21 atoms, 48 k-points, with a search for the band edges over many further k-points): 17 s on 16 vCPUs (AMD EPYC).", "Together these used 15 vCPU-minutes.", "Of these, the runs added for a study of the band edges with spin–orbit coupling (methods run: r²SCAN+SOC) used 4.5 vCPU-minutes.", "A calculation may also rest on runs that weren't added for it."]}}